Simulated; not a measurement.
{"subject": "Diffusion of one Ru adatom on monolayer MoS₂", "series": ["Adatoms on monolayer MoS₂, in which the adatom changes", "Ru adatoms on free-standing monolayers, in which the monolayer changes"], "substrate": "The cell has Mo₁₆S₃₂ and one adatom, in 12.69 × 12.69 Å at 60°, and is 18.6 Å high. The sheet is free-standing, with no atom held, and its unstrained r²SCAN+rVV10 lattice constant is 3.172 Å. The clean slab was relaxed in each semilocal method, also from one random shake, which found nothing lower by over 0.02 eV.", "method": {"r²SCAN+rVV10": "Plane-wave PAW in the DFT code, with a cutoff of 450 eV (the middle of a smooth one), 2 × 2 k-points centred on Γ, Gaussian smearing of 0.01 eV extrapolated to zero, and a dipole correction. Spin is collinear, with a free moment. Each site and saddle is converged to 0.03 eV/Å on DFT's own forces, and each saddle's DFT curvature along its path is negative or nearly zero, unless a doubt says otherwise. Forces had an SCF tolerance of 1e-6 eV an atom, which is looser than the default. Each energy had the default, and the program's search for lower electronic states.", "rev-vdW-DF2": "Converged in the same way at its own lattice constant (-0.1%), with a cutoff of 420 eV. Its points began at r²SCAN+rVV10's, and it had no search of its own for other sites or paths.", "PBEsol": "Converged in the same way at its own lattice constant (-1.0%), with a cutoff of 420 eV. Its points began at r²SCAN+rVV10's, and it had no search of its own for other sites or paths.", "HSE06+D3(BJ)": "Single points on r²SCAN+rVV10's structures, at 420 eV, with the search for lower electronic states. D3 has its published weights, under which its coefficients can jump along a path, so the barriers are HSE06's without it. Only each route's highest saddle was repeated.", "search": "The learned potential PET-MAD-S v1.6.0, corrected to this case's 25 r²SCAN+rVV10 points, proposed the structures. From 6 unlike places it found 3 sites and traced 3 paths between sites. Exchange with the surface's atoms isn't covered. Every energy here is DFT's, but which sites a saddle joins, and the stability of each point in other directions, rest on that corrected potential.", "left_out": "The energies have no zero-point or thermal part, and no spin–orbit coupling. The cell is neutral, and the surface has no defects but those named."}, "known_errors": ["Against 87 measured barriers on flat faces, mostly of metals, r²SCAN+rVV10's median error is 26% (0.08 eV), more often too high than too low, which misses our mark of 20%. Between cases that share an adatom or a substrate and differ by over 0.1 eV, it has the right order in 169 of 186 pairs, with a mean error of 47% of the mean difference. The measurements have errors too, and those of different laboratories sometimes differ severalfold. Only 9 of them aren't on metals (Ge(001), Si(001), TiO2(110), graphene), and there the median error is 31% (0.09 eV), or 26% in PBEsol.", "Against 26 measured adsorption energies of metal atoms, nearly all on metals, r²SCAN+rVV10's median error is 26% (0.53 eV; always guessing the measured median gives 15%), and it binds too strongly in 21. That misses our mark of 10%.", "A harder search from other starts, begun on another potential, was made for 10 random cases of this sort. It changed 1 of 8 barriers by over 0.03 eV (+0.03 eV), and 1 more had a value in only one of the searches. Rearranged structures are only met by chance, and it met one over 0.1 eV below the usual search's lowest in none of those cases. In one its lowest site was 0.4 eV (15%) higher.", "In 5 random cases on sheets, a wider cell changed barriers by a mean of 0.01 eV (2% of their mean size) and at most 0.02 eV, and adsorption energies by a mean of 0.03 eV (1% of their mean size) and at most 0.08 eV. In 1 case the larger cell gave no barrier."], "meanings": "An adsorption energy is from the clean slab and the free atom, and is negative where the atom binds. A barrier for hopping is the highest saddle on the lowest route that was found from the adatom's lowest site to a copy of it, less that site's energy. A structure counts as rearranged, and not as a site, if an atom of the slab has left its place, or if the adatom lies over 2 Å below where it would touch the slab from above (by covalent radii).", "energies_eV": {"barrier for hopping, in the easiest direction": {"r²SCAN+rVV10": 0.875, "rev-vdW-DF2": 0.946, "PBEsol": 1.028, "HSE06": 0.858}, "adsorption energy": {"r²SCAN+rVV10": -2.841, "rev-vdW-DF2": -3.191, "PBEsol": -3.76, "HSE06+D3(BJ)": -2.693}}, "agreement_between_methods": ["The barrier for hopping spans 0.170 eV among these 4 methods, or 18% of their mean size.", "The adsorption energy spans 1.067 eV among these 4 methods, or 34% of their mean size.", "They agree on the sign of each energy that more than one of them gives."], "rates_per_second": {"about": "At 25, 100, 250 and 400 °C, for crossing one copy of that saddle from the site that its barrier counts from, by transition-state theory with no tunnelling or recrossing. Every method takes r²SCAN+rVV10's prefactors, which treat the adatom alone, on a held slab, as a quantum harmonic oscillator. The prefactors haven't been checked against measurements, and an error of 0.1 eV in a barrier changes a rate 49-fold at 25 °C and 5.6-fold at 400 °C.", "hopping, in the easiest direction": {"prefactor": "6.6e12, 6.5e12, 6.5e12, 6.4e12 (from vibrations of 5.0, 5.0 and 5.7 THz at the site, and 4.6 and 4.8 THz across the saddle)", "r²SCAN+rVV10": "1.1e-2, 9.9e0, 2.4e4, 1.8e6", "rev-vdW-DF2": "6.8e-4, 1.1e0, 5.0e3, 5.3e5", "PBEsol": "2.8e-5, 8.5e-2, 8.1e2, 1.3e5", "HSE06": "2.1e-2, 1.7e1, 3.5e4, 2.4e6", "fastest_over_slowest": "7.5e2, 2.0e2, 43, 19"}}, "routes_in_r²SCAN+rVV10": {"barrier for hopping, in the easiest direction": "Routes of this height span the whole plane. On the corrected potential one of them has 2 moves, of 1.9 and 1.8 Å, and advances by (1.6, -2.8) Å."}, "sites_and_saddles_in_r²SCAN+rVV10": {"lowest site": {"place": "the site above Mo", "nearest_neighbours_A": "3 S at 2.24, 1 Mo at 2.70", "height_over_the_clean_slab's_outermost_atom_A": 1.2, "most_displaced_atom_of_the_slab": "S, by 0.15 Å", "adatom's_Bader_charge_e": 0.42, "adatom's_Hirshfeld_moment_muB": 1.29, "cell's_moment_muB": 2.0, "highest_filled_and_lowest_empty_level_at_the_sampled_k_points_from_the_vacuum_eV": {"r²SCAN+rVV10": [-5.05, -4.41], "HSE06+D3(BJ)": [-5.24, -4.01]}, "atoms_around_the_adatom_A": "Ru 0.00 0.00 0.00; S 0.00 -1.95 -1.11; S -1.69 0.97 -1.11; S 1.69 0.97 -1.11; Mo 0.00 0.00 -2.70; S 0.00 3.68 -1.20; S -3.18 -1.84 -1.20; S 3.18 -1.84 -1.20"}, "saddle of the hop": {"energy_over_the_lowest_site_eV": 0.875, "place": "0.4 Å from a hexagon's centre", "nearest_neighbours_A": "2 S at 2.20, 1 S at 2.50, 1 Mo at 3.10", "height_over_the_clean_slab's_outermost_atom_A": 1.26, "most_displaced_atom_of_the_slab": "S, by 0.16 Å", "adatom's_Bader_charge_e": 0.48, "adatom's_Hirshfeld_moment_muB": 1.64, "cell's_moment_muB": 2.0, "highest_filled_and_lowest_empty_level_at_the_sampled_k_points_from_the_vacuum_eV": {"r²SCAN+rVV10": [-5.05, -4.24], "HSE06+D3(BJ)": [-5.22, -3.88]}, "adatom's_rough_share_of_the_motion_along_the_path": 0.78, "atoms_around_the_adatom_A": "Ru 0.00 0.00 0.00; S -1.34 -1.24 -1.22; S 0.40 1.78 -1.22; S 1.92 -1.10 -1.16; Mo -1.25 0.72 -2.75; Mo 0.30 -2.04 -2.78; Mo 1.92 0.76 -2.78; S -2.86 1.65 -1.23; S 0.32 -3.87 -1.25; S 3.52 1.67 -1.25"}, "other site 1": {"energy_over_the_lowest_site_eV": 0.575, "place": "a hexagon's centre", "nearest_neighbours_A": "3 S at 2.20, 3 Mo at 3.02", "height_over_the_clean_slab's_outermost_atom_A": 0.95, "most_displaced_atom_of_the_slab": "S, by 0.25 Å", "adatom's_Bader_charge_e": 0.47, "adatom's_Hirshfeld_moment_muB": 1.49, "cell's_moment_muB": 2.0, "highest_filled_and_lowest_empty_level_at_the_sampled_k_points_from_the_vacuum_eV": {"r²SCAN+rVV10": [-5.36, -4.51]}, "atoms_around_the_adatom_A": "Ru 0.00 0.00 0.00; S -1.77 -1.02 -0.82; S 0.00 2.04 -0.82; S 1.77 -1.02 -0.82; Mo -1.58 0.91 -2.41; Mo 1.58 0.91 -2.41; Mo 0.00 -1.83 -2.41; S -3.20 1.85 -0.93; S 3.20 1.85 -0.93; S 0.00 -3.70 -0.93"}}, "clean_surface": {"band_edges_on_a_Γ_centred_3x3_mesh_from_the_vacuum_eV": {"r²SCAN+rVV10": [-6.16, -4.39], "HSE06+D3(BJ)": [-6.38, -4.23]}, "the_same_at_the_k_points_of_the_adatom's_runs,_which_can_miss_the_edges": {"r²SCAN+rVV10": [-6.16, -4.21], "HSE06+D3(BJ)": [-6.42, -4.01]}}, "free_atom": {"moment_muB": {"r²SCAN+rVV10": 4.0, "rev-vdW-DF2": 4.0, "PBEsol": 4.0, "HSE06+D3(BJ)": 4.0}}, "run_times": ["r²SCAN+rVV10 scan of a sheet's lattice constant in the DFT code (3 atoms): 13 s on 8 vCPUs (AMD EPYC).", "r²SCAN+rVV10 relaxation of a clean slab (48 atoms): 111 s on 16 vCPUs (AMD EPYC).", "search for sites and paths on the learned potential PET-MAD-S v1.6.0 (49 atoms): 56 s on 8 vCPUs (Intel Xeon).", "r²SCAN+rVV10 single points that steer the search in the DFT code, 4 runs (49 atoms): 40 to 86 s each on 16 vCPUs (AMD EPYC).", "search for sites and paths on the learned potential PET-MAD-S v1.6.0, corrected to the DFT points so far, 5 runs (49 atoms): 97 to 221 s each on 8 vCPUs (AMD EPYC).", "r²SCAN+rVV10 points that settle a minimum, and its search for lower states, in the DFT code, 2 runs (49 atoms): 122 to 362 s each on 16 vCPUs (AMD EPYC).", "r²SCAN+rVV10 points that settle a saddle, and its search for lower states, in the DFT code (49 atoms): 353 s on 16 vCPUs (AMD EPYC).", "r²SCAN+rVV10 single point of a clean slab, with the search for lower states, in the DFT code (48 atoms): 105 s on 16 vCPUs (AMD EPYC).", "r²SCAN+rVV10 states of a free atom in the DFT code (1 atoms): 40 s on 8 vCPUs (AMD EPYC).", "r²SCAN+rVV10 single point of a clean slab, for its band edges, in the DFT code (48 atoms): 6 s on one H200.", "r²SCAN+rVV10 single points for the adatom's vibrations in the DFT code, 2 runs (49 atoms): 134 to 163 s each on 16 vCPUs (AMD EPYC).", "rev-vdW-DF2 scan of a sheet's lattice constant in the DFT code (3 atoms): 16 s on 8 vCPUs (AMD EPYC).", "rev-vdW-DF2 relaxation of a clean slab, 2 runs (48 atoms): 12 to 43 s each on 16 vCPUs (AMD EPYC).", "rev-vdW-DF2 single point of a clean slab, with the search for lower states, in the DFT code (48 atoms): 37 s on 16 vCPUs (AMD EPYC).", "rev-vdW-DF2 states of a free atom in the DFT code (1 atoms): 24 s on 8 vCPUs (AMD EPYC).", "rev-vdW-DF2 points that settle a minimum, and its search for lower states, in the DFT code (49 atoms): 78 s on 16 vCPUs (AMD EPYC).", "rev-vdW-DF2 points that settle a saddle, and its search for lower states, in the DFT code (49 atoms): 154 s on 16 vCPUs (AMD EPYC).", "PBEsol scan of a sheet's lattice constant in the DFT code (3 atoms): 12 s on 8 vCPUs (AMD EPYC).", "PBEsol relaxation of a clean slab, 2 runs (48 atoms): 7 to 41 s each on 16 vCPUs (AMD EPYC).", "PBEsol single point of a clean slab, with the search for lower states, in the DFT code (48 atoms): 29 s on 16 vCPUs (AMD EPYC).", "PBEsol states of a free atom in the DFT code (1 atoms): 14 s on 8 vCPUs (AMD EPYC).", "PBEsol points that settle a minimum, and its search for lower states, in the DFT code (49 atoms): 60 s on 16 vCPUs (AMD EPYC).", "PBEsol points that settle a saddle, and its search for lower states, in the DFT code (49 atoms): 108 s on 16 vCPUs (AMD EPYC).", "HSE06+D3(BJ) single point of a clean slab, with the search for lower states, in the DFT code (48 atoms): 26 s on one H100.", "HSE06+D3(BJ) states of a free atom in the DFT code (1 atoms): 29 s on 8 vCPUs (AMD EPYC).", "HSE06+D3(BJ) single point of a clean slab, for its band edges, in the DFT code (48 atoms): 9 s on one H100.", "HSE06+D3(BJ) single points, with the search for lower states, in the DFT code (49 atoms): 66 s on one H200."]}